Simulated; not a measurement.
{"formula": "Ni2Ge", "space_group": "Pmmn", "property": "optical response and colour of a metal", "method": {"name": "r²SCAN", "program": "dft", "known_error": "In our tests on 21 metals, its reflectance near 633 nm missed the measured one by 4 percentage points in the median, but by 19 to 28 in copper, TiN and AuAl₂, and in an earlier test by 38 in VN."}, "notes": ["The spectrum is that of independent particles, without local fields or spin–orbit coupling. The free electrons' damping isn't calculated, but taken as 0.1 eV. The transitions between bands are smeared by 0.1 eV, and their lifetimes, which would smooth peaks and dips, are left out.", "A reflectance is a flat surface's at normal incidence, and the colour is that of its mirror reflection in daylight. They and ε are means over polarisations. The film is free-standing and has that mean ε, and the sunlight is AM1.5G. The sphere is far smaller than the wavelength, and a value for a range is a mean over photon energy.", "The lowest plasmon is taken as the first energy at which ε₁ rises through zero with an ε₂ under 2, or under 5 if that zero is sharp. The strongest peak of energy loss can lie far higher. Over 8 eV ε₁ often grazes zero, so the plasmon can be many eV wide, and another zero could have counted. Its energy hasn't been tested against measurement."], "caution": "The crystal's structure or ground state is in some doubt; see the notes after the results.", "values": {"unscreened_plasma_energy_of_free_electrons_eV": 4.19, "least_unscreened_plasma_energy_over_polarisations_eV": 3.13, "polarisation_of_plasmon_and_onset": "along b", "lowest_plasmon_eV": 18.97, "interband_onset_eV": null, "reflectance_percent": {"450 nm": 45, "550 nm": 55, "633 nm": 61, "650 nm": 61}, "permittivity_at_633_nm": {"ε1": -6.1, "ε2": 21}, "interband_ε2": {"0.5 eV": 50, "0.75 eV": 42, "1 eV": 30, "1.25 eV": 27, "1.5 eV": 30, "2 eV": 20, "3 eV": 9.5, "5 eV": 9.4}, "plasmonic_quality_−ε1/ε2_at_633_nm": 0.29, "colour_CIELAB": {"L*": 79, "a*": 1, "b*": 11, "C*": 11}, "sunlight_absorbed_by_an_opaque_piece_percent": 43, "daylight_through_a_10_nm_film_percent": 27, "width_of_hyperbolic_range_eV": 0.0, "absorption_of_a_small_sphere_in_water_um2_per_um3": {"400 to 700 nm": 19, "700 to 1350 nm": 4.6}, "mean_interband_ε2_from_800_to_2500_nm": 34}, "structure": {"origin_choice": 2, "cell": {"a": 2.841, "b": 3.818, "c": 6.497}, "sites": [["Ni", "2a", 0.25, 0.25, 0.1138], ["Ni", "2b", 0.25, 0.75, 0.5481], ["Ge", "2a", 0.25, 0.25, 0.758]], "relaxed_in": "r²SCAN", "starting_structure": "a calculated one from the Alexandria database"}, "ground_state": {"method": "r²SCAN", "program": "dft", "energy_above_hull_meV_per_atom": 40, "magnetic_order": "none"}, "notes_on_the_results": {"notes": ["The free electrons' plasma energy is 4.19 eV (4.4 along a, 4.9 along b and 3.1 along c). The plasmon is given for light polarised along b, where the crystal conducts best. That polarisation's ε₁ first rises through zero at 3.02 eV, but with an ε₂ of 10 that is too damped to count as a plasmon. The lowest zero that is sharp, or has little loss, is the plasmon at 18.97 eV.", "Up to 8 eV, the mean ε₂ of the transitions between bands has a local peak of 13 at 4.6 eV. For light polarised along b, the ε₂ of the transitions between bands is already over 1 at 0.3 eV, the lowest energy that is looked at, so no onset is given. A clear window, in which it stays under 1 just above the plasmon, is looked for only where the plasmon lies under 5 eV.", "At 633 nm, depending on the polarisation, it reflects 58% along a, 61% along b and 63% along c, a contrast of 5 points.", "The absorption of a small sphere of it in water has no strong, clear peak between 0.5 and 5 eV, but rises to 47 μm² per μm³ by 5 eV. The sphere's plasmon needs ε₁ near −3.5 and a small ε₂.", "From 4.47 eV to 5.59 eV, ε₁ is negative for one polarisation and positive for another, and that is the widest of several such stretches. But to count as hyperbolic it has to be larger in size than ε₂ in both, and no such range is 0.05 eV wide. Within that stretch it comes nearest at 4.96 eV, where ε is 3.6 + 9.7i along a, −0.12 + 9.4i along b and −2.3 + 9.9i along c.", "The remaining notes are on the crystal's structure and ground state.", "Another structure of this formula, one from the Materials Project in space group Pnma, lies 38 meV per atom below the crystal."]}, "run_times": {"this_property": ["r²SCAN single point with independent-particle optics (6 atoms, 840 k-points, 420-point k-mesh for the optics, 96 bands, k·p interpolation between the k-points): 78 s on 4 vCPUs (AMD EPYC)."]}}